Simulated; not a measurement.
{"formula": "SrVO2(SeO3)F", "space_group": "Pbca", "property": "point defect", "of": {"defect": "N on O's site", "site": ["O", "8c", 0.2288, 0.0387, 0.0575]}, "method": {"name": "HSE06 supercell at one k-point, with the atoms held where r²SCAN left them after a search in PBEsol, and corrected for its size", "program": "VASP 6.6.1, with our DFT code for the band gap and the permittivities, and pydefect 0.10.1 for the correction"}, "notes": ["Only the nearest neighbours are listed, so longer bonds may be left out.", "The remaining notes are on the crystal's structure and ground state.", "In our tests on thirteen oxides of pentavalent V, the gap in r²SCAN was from 13% narrower than the measured one to 30% wider, and more often wider."], "caution": "Some of these results are doubtful; see the notes after them.", "values": {"host_band_gap_eV": 4.49, "stable_charges": [3, 1, 0, -1], "further_charges_may_be_stable": true, "transition_levels": [{"charges": "+3/+1", "above_valence_band_eV": 0.92, "below_conduction_band_eV": 3.56}, {"charges": "+1/0", "above_valence_band_eV": 2.14, "below_conduction_band_eV": 2.35}, {"charges": "0/-1", "above_valence_band_eV": 2.21, "below_conduction_band_eV": 2.27}]}, "structure": {"cell": {"a": 8.033, "b": 12.888, "c": 9.806}, "sites": [["Sr", "8c", 0.136, 0.1792, 0.2341], ["V", "8c", 0.0862, 0.5962, 0.9511], ["Se", "8c", 0.1707, 0.5915, 0.5542], ["O", "8c", 0.0484, 0.0158, 0.373], ["O", "8c", 0.1284, 0.6122, 0.391], ["O", "8c", 0.1363, 0.1545, 0.5692], ["O", "8c", 0.1859, 0.6684, 0.8428], ["O", "8c", 0.2288, 0.0387, 0.0575], ["F", "8c", 0.0982, 0.7011, 0.1061]], "relaxed_in": "r²SCAN", "starting_structure": "a measured one from the Crystallography Open Database"}, "ground_state": {"method": "r²SCAN", "program": "our DFT code", "energy_above_hull_meV_per_atom": 0, "magnetic_order": "none"}, "notes_on_the_results": {"notes": ["Charges from +3 to −1 were calculated, in a supercell of 144 atoms whose images lie 12.7 Å apart. There, at one mean-value k-point, away from Γ, VASP relaxed 17 defect structures with PBEsol, and then, with r²SCAN, the best at each charge that the defect held. A relaxation stops, often at its first step in the second functional, once it is predicted to gain under 4 meV more in the first or 8 meV in the second, and that gain is counted. One that runs out of steps may have up to 50 meV left. The size correction (after Kumagai and Oba) uses a static permittivity of 7.0 to 12.9 by axis. Of three sites it is on the one that is lowest at a charge of −1, by 0.48 and 0.54 eV in PBEsol. Its other charges were started only there, and on another site its levels may differ. Of the five sites that O has, only three were calculated.", "VASP then ran HSE06 on five of the defect's structures and on the perfect cell, with the atoms held. Those are the states that were stable in r²SCAN or might become so, and the hybrid hasn't tested any other charge. The valence-band top is the perfect cell's highest level, moved by r²SCAN's step from its k-point to the true top, and the gap of 4.5 eV is HSE06's by our DFT code.", "As the Fermi level rises through the gap, the defect's charge goes from +3 to +1, then 0, then −1. (+3/+1) lies 0.92 eV above the valence-band top and 3.56 eV below the conduction-band bottom. It takes more than one electron at once, but there the charge +2 lies 0.01 eV higher, so near that a negative U isn't shown. (+1/0) lies 2.14 eV above the valence-band top and 2.35 eV below the conduction-band bottom. (0/−1) lies 2.21 eV above the valence-band top and 2.27 eV below the conduction-band bottom.", "Counting from the valence-band top, the study from r²SCAN's energies, in the same gap, has (+3/+1) at 0.96 eV; (+1/0) at 1.99 eV; (0/−1) at 2.17 eV.", "At a charge of −1, it has 1 Se at 1.72 Å, 1 V at 1.88 Å and 1 Sr at 2.57 Å, where O had 1 Se at 1.74 Å, 1 V at 1.96 Å and 1 Sr at 2.61 Å. At a charge of 0, with one unpaired electron and 64% of the atoms' spin on one N, it has 1 Se at 1.80 Å, 1 V at 1.98 Å and 1 Sr at 2.65 Å, where O had 1 Se at 1.74 Å, 1 V at 1.96 Å and 1 Sr at 2.61 Å. At a charge of +1, it has 1 O at 1.41 Å, 1 V at 1.98 Å and 1 Sr at 2.78 Å, where O had 1 Se at 1.74 Å, 1 V at 1.96 Å and 1 Sr at 2.61 Å (of which 1 Se is now 1.95 Å away), and lies 0.7 Å off the site, and one O atom has moved 0.7 Å towards the defect's site. At a charge of +3, it has 2 O at 1.29 to 1.36 Å, where O had 1 Se at 1.74 Å, 1 V at 1.96 Å and 1 Sr at 2.61 Å (of which 1 Sr is now 3.28 Å away, 1 V is now 2.18 Å away and 1 Se is now 2.58 Å away), and lies 1.6 Å off the site, and one F atom has moved 2.2 Å off its site.", "At a charge of +3, HSE06 leaves a force of 1.4 eV/Å, net of any in the perfect cell, on an atom, so that state might gain up to some tenths of an eV by relaxing.", "The charge 0 is stable by only 0.03 eV, which is within this method's error, so it may not be stable at all. In such a compound of V, HSE06's gap may be too wide as well as too narrow, and the levels' depths err with it."], "on_the_method": {"known_error": "Only two deep acceptors' levels were checked, which were 0.06 and 0.13 eV deeper than measured."}}, "run_times": {"this_property": ["Our DFT code, r²SCAN single point (72 atoms, 12 k-points): 19 s on 16 vCPUs (AMD EPYC).", "Our DFT code, HSE06 single point with band energies (72 atoms, 4 k-points, bands at 1 k-point): 4.0 min on 32 vCPUs (AMD EPYC).", "Our DFT code, r²SCAN single point with band energies (72 atoms, 24 k-points, bands at 4 k-points): 27 s on 16 vCPUs (AMD EPYC).", "Our DFT code, r²SCAN DFPT Γ-point phonons, permittivity and Born charges with their ground state (72 atoms, 12 k-points, further k-points of its own for the field's response): 7.2 min on 16 vCPUs (AMD EPYC).", "pydefect, finite-size charge corrections, 24 runs: 2 to 5 s each on 4 vCPUs, summing to 74 s.", "Its runs, timed or not, include those on the perfect crystal, and the semilocal search for the defect's structures."]}}